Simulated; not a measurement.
{"formula": "Zr4GaGe7", "space_group": "I-4m2", "property": "Bader charges", "method": {"name": "r²SCAN, with Bader's analysis of the density", "program": "our DFT code", "known_error": "In our tests on over 100 crystals, our DFT code's and VASP's mean charges of an element differed by 0.01 e in the median, and by about 0.3 e at most, in perchlorates, where our DFT code's match a calculation with all the electrons."}, "notes": ["Sites are numbered by element in the order of the structure's list, and are given only where an element's atoms differ by 0.05 e or more.", "A Bader charge is not an oxidation state: in a salt it's usually smaller, and in an alloy it also counts how the atoms share the space.", "Our own script averages the atoms' charges, and gives any maximum of the density on a bond between two like atoms of a non-metal or metalloid to those atoms.", "Electrons between the atoms, as in an electride, count as an atom's unless the density has a maximum there."], "structure": {"cell": {"a": 3.796, "c": 30.21}, "sites": [["Zr", "4e", 0, 0, 0.1778], ["Zr", "4f", 0, 0.5, 0.0736], ["Ga", "2a", 0, 0, 0], ["Ge", "2b", 0, 0, 0.5], ["Ge", "2c", 0, 0.5, 0.25], ["Ge", "2d", 0, 0.5, 0.75], ["Ge", "4e", 0, 0, 0.3471], ["Ge", "4f", 0, 0.5, 0.5934]], "relaxed_in": "r²SCAN", "starting_structure": "a calculated one, made by putting other elements into a structure from the Materials Project or the Crystallography Open Database and relaxing it with the learned potential PET-OMat"}, "values": {"mean_charges_e": {"Zr": 1.44, "Ga": -0.23, "Ge": -0.79}, "charges_of_unlike_sites_e": {"Zr1": 1.47, "Zr2": 1.41, "Ge1": -0.75, "Ge2": -0.56, "Ge3": -0.59, "Ge4": -0.94, "Ge5": -0.88}, "mean_basin_volumes_Å3": {"Zr": 14.5, "Ga": 17.4, "Ge": 20.3}}, "ground_state": {"method": "r²SCAN", "program": "our DFT code", "energy_above_hull_meV_per_atom": 0, "magnetic_order": "none"}, "run_times": {"this_property": ["Our DFT code, r²SCAN single point with Bader charges (12 atoms, 400 k-points): 50 s on 4 vCPUs (AMD EPYC)."]}}